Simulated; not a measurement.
{"formula": "Na3FeSiO4(CO3)", "space_group": "P2_1/m", "property": "electric field gradients and quadrupole couplings", "method": {"name": "r²SCAN+U (U = 2.5 eV on Fe)", "program": "dft", "known_error": "In our tests on 74 crystals, none a known magnet or with a U, 83 quadrupole couplings lay typically 10% from the measured ones, but small ones can be far off, and in four salts with nearly degenerate d orbitals Fe's Mössbauer splittings were mostly 1.6 to 3 times too large."}, "notes": ["The gradients are for atoms at rest. Vzz is the tensor's principal value of largest size. A coupling is the size of eQVzz/h, for the isotope's tabulated quadrupole moment Q (Stone, IAEA, INDC(NDS)-0833, 2021). A site's number counts its element's sites in the structure's order.", "The gradients are those of the magnetic state, whose order, uneven filling of the orbitals or slight distortion can give a site a gradient or an asymmetry that the structure's symmetry forbids. Where it makes a site's atoms differ, the largest is given. An NQR line leaves out the hyperfine field of that order, which would split it.", "The remaining notes are on the crystal's structure and ground state.", "In our tests on oxides, the gap in r²SCAN with a U missed measured ones by 0.5 eV on average, and was about as often too wide as too narrow.", "r²SCAN+U can choose the wrong magnetic order, or give one to a crystal that really has none."], "caution": "Some of these results are doubtful; see the notes after them.", "structure": {"cell": {"a": 5.149, "b": 6.526, "c": 8.92, "beta": 90.38}, "sites": [["Na", "2e", 0.2343, 0.25, 0.0871], ["Na", "4f", 0.2566, 0.5067, 0.7359], ["Fe", "2e", 0.7896, 0.25, 0.6438], ["Si", "2e", 0.2946, 0.25, 0.4187], ["C", "2e", 0.7306, 0.25, 0.9388], ["O", "2e", 0.1443, 0.25, 0.5779], ["O", "2e", 0.5298, 0.25, 0.8515], ["O", "2e", 0.6082, 0.25, 0.4546], ["O", "2e", 0.7055, 0.25, 0.0814], ["O", "2e", 0.9575, 0.25, 0.8785], ["O", "4f", 0.2259, 0.0507, 0.3155]], "relaxed_in": "r²SCAN+U (U = 2.5 eV on Fe)", "starting_structure": "a calculated one from the Materials Project"}, "values": {"sites": {"Na1": {"Vzz_1e21_V_per_m2": 1.56, "asymmetry": 0.95, "Vzz_axis": "along b", "isotope": "23Na", "quadrupole_coupling_size_MHz": 3.92, "highest_NQR_line_MHz": 2.24}, "Na2": {"Vzz_1e21_V_per_m2": -1.17, "asymmetry": 0.35, "Vzz_axis": "towards a neighbouring O", "isotope": "23Na", "quadrupole_coupling_size_MHz": 2.95, "highest_NQR_line_MHz": 1.5}, "Fe": {"Vzz_1e21_V_per_m2": -3.78, "asymmetry": 0.84}, "Si": {"Vzz_1e21_V_per_m2": 0.71, "asymmetry": 0.17}, "C": {"Vzz_1e21_V_per_m2": 2.98, "asymmetry": 0.04}, "O1": {"Vzz_1e21_V_per_m2": 6.0, "asymmetry": 0.39, "isotope": "17O", "quadrupole_coupling_size_MHz": 3.71, "highest_NQR_line_MHz": 1.08}, "O2": {"Vzz_1e21_V_per_m2": 11.4, "asymmetry": 0.56, "isotope": "17O", "quadrupole_coupling_size_MHz": 7.07, "highest_NQR_line_MHz": 2.01}, "O3": {"Vzz_1e21_V_per_m2": 5.19, "asymmetry": 0.73, "isotope": "17O", "quadrupole_coupling_size_MHz": 3.21, "highest_NQR_line_MHz": 0.889}, "O4": {"Vzz_1e21_V_per_m2": 11.9, "asymmetry": 0.92, "isotope": "17O", "quadrupole_coupling_size_MHz": 7.37, "highest_NQR_line_MHz": 1.98}, "O5": {"Vzz_1e21_V_per_m2": 11.3, "asymmetry": 0.66, "isotope": "17O", "quadrupole_coupling_size_MHz": 6.97, "highest_NQR_line_MHz": 1.95}, "O6": {"Vzz_1e21_V_per_m2": 5.38, "asymmetry": 0.26, "isotope": "17O", "quadrupole_coupling_size_MHz": 3.33, "highest_NQR_line_MHz": 0.987}}}, "ground_state": {"method": "r²SCAN+U", "program": "dft", "energy_above_hull_meV_per_atom": 0, "magnetic_order": "antiferromagnetic"}, "notes_on_the_results": {"notes": ["Where the asymmetry is near 1, Vzz's sign and axis say little."]}, "run_times": {"this_property": ["r²SCAN+U single point with electric field gradients (52 atoms, 60 k-points, spin-polarised): 76 s on 16 vCPUs (Intel Xeon)."]}}